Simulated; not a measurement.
{"formula": "BaMnSe3", "space_group": "P6_3/mmc", "property": "a calculation that gave no result", "of": {"calculation": "magnetocrystalline anisotropy", "settings": {"functional": "r2SCAN", "self-consistent": false}}, "method": {"name": "magnetocrystalline anisotropy, for the crystal as relaxed in r²SCAN+rVV10", "program": "dft"}, "notes": ["The remaining notes are on the crystal's structure and ground state.", "r²SCAN+rVV10 can give a metal moments that are too large, or that the real one lacks, and can choose the wrong order."], "caution": "The crystal's structure or ground state is in some doubt; see the notes after the results.", "structure": {"cell": {"a": 6.93, "c": 6.011}, "sites": [["Ba", "2c", "1/3", "2/3", 0.25], ["Mn", "2a", 0, 0, 0], ["Se", "6h", 0.8353, 0.6706, 0.25]], "relaxed_in": "r²SCAN+rVV10", "starting_structure": "a calculated one from the Alexandria database"}, "ground_state": {"method": "r²SCAN+rVV10", "program": "dft", "energy_above_hull_meV_per_atom": 29, "magnetic_order": "antiferromagnetic"}, "notes_on_the_results": {"notes": ["The anisotropy is not settled, since the spins' response to spin–orbit coupling comes out unstable. An unstable response may be the method's fault, or the calculated collinear order may be no minimum.", "The remaining notes are on the crystal's structure and ground state.", "A non-collinear magnetic order, of which none was calculated, is likely to be lower.", "In its magnetic order, a distortion strains the crystal by up to 0.2%, which is averaged out in the structure that is given.", "The ground state's bands, in r²SCAN+rVV10, touch or overlap only slightly, and that functional can close a real gap."]}, "run_times": {"this_calculation": ["r²SCAN single point with force-theorem magnetic anisotropy, stopped by an error, 3 runs (20 atoms, 32 k-points, spin-polarised): 67 s to 1.8 min each on 16 vCPUs (AMD EPYC), summing to 4.2 min."]}}